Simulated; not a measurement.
{"formula": "CaAg4As2", "space_group": "R-3m", "property": "band gap", "method": {"name": "HSE06, without phonons or spin–orbit coupling", "program": "dft", "known_error": "In our tests HSE06 closed several narrow gaps, of up to 0.3 eV, and an optical one of 0.75 eV. A zero can also be false where the real crystal has a lower symmetry."}, "values": {"band_gap_eV": 0.0}, "structure": {"cell": {"a": 4.542, "c": 23.365}, "sites": [["Ca", "3a", 0, 0, 0], ["Ag", "6c", 0, 0, 0.1456], ["Ag", "6c", 0, 0, 0.4275], ["As", "6c", 0, 0, 0.2613]], "relaxed_in": "r²SCAN", "starting_structure": "a guess, made by putting other elements into another crystal's structure, and relaxing or resizing it with learned potentials"}, "ground_state": {"method": "r²SCAN", "program": "dft", "energy_above_hull_meV_per_atom": 36, "band_gap_eV": 0.0, "magnetic_order": "none"}, "notes_on_the_results": {"notes": ["The valence and conduction bands overlap, by at least 0.29 eV."]}, "run_times": {"this_property": ["HSE06 single point with band energies (7 atoms, 108 k-points, bands at 4 k-points): 19 s on 16 vCPUs (AMD EPYC)."]}}